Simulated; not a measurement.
{"formula": "SrLaAsO", "space_group": "Pmc2_1", "property": "band gap under pressure", "method": {"name": "r²SCAN+rVV10, from cells of slightly less and more volume with the shape and atoms relaxed, at 0 K", "program": "dft", "known_error": "In our tests of r²SCAN on nine mostly stiff crystals without moments, the gap's dE/d ln V was on average 1.0 eV from the measured one and its dE/dP 7 meV per GPa, though a soft crystal's error per GPa can be many times that."}, "caution": "Some of these results are doubtful; see the notes after them.", "values": {"gap_slope_with_pressure_meV_per_GPa": -2.5, "gap_slope_with_log_volume_eV": 0.13, "least_direct_gap_slope_with_log_volume_eV": 0.13, "hydrostatic_bulk_modulus_GPa": 53.3}, "structure": {"cell": {"a": 4.456, "b": 6.884, "c": 7.125}, "sites": [["Sr", "2a", 0, 0.1391, 0], ["La", "2b", 0.5, 0.4648, 0.3168], ["As", "2a", 0, 0.3039, 0.5759], ["O", "2b", 0.5, 0.2786, 0.0458]], "relaxed_in": "r²SCAN+rVV10", "starting_structure": "a calculated one from the Open Quantum Materials Database"}, "ground_state": {"method": "r²SCAN+rVV10", "program": "dft", "energy_above_hull_meV_per_atom": 134, "band_gap_eV": 0.66, "magnetic_order": "none"}, "notes_on_the_results": {"notes": ["With 2% less and more volume (steps of 0.02 in ln V), and the shape and atoms relaxed, the pressure changes by +1.11 and −1.02 GPa, which is a bulk modulus of 53.3 GPa. Each 1% of volume changes a by 0.24%, b by 0.50% and c by 0.26%.", "The r²SCAN+rVV10 gap changes by −3 meV when squeezed and by +2 meV when stretched, so dE/d ln V is 0.13 eV and dE/dP is −2.5 meV per GPa.", "The gap stays direct, so the least direct gap has nearly the same slope.", "In this method a strain lowers the structure's energy, so it is mechanically unstable, and these results are for it with its symmetry kept.", "A slope of under 1 eV in the volume is within the method's error, so even its sign is unsure.", "The remaining notes are on the crystal's structure and ground state.", "At its size, the gap in r²SCAN+rVV10 is typically 20 to 40% too narrow, by our tests, and can be under half the real one."]}, "run_times": {"this_property": ["r²SCAN+rVV10 relaxation in a fixed cell, 8 runs (8 atoms, 200 k-points): from 7 s to 44 s (both of those: 3 steps) on 16 vCPUs, summing to 3.0 min.", "r²SCAN+rVV10 single point with band energies, 3 runs (8 atoms, 120 k-points, bands at 54 k-points): 33 to 38 s each on 4 vCPUs (Intel Xeon), summing to 1.8 min.", "Together these used 56 vCPU-minutes."]}}